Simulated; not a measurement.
{"formula": "VIrGe", "space_group": "P-6m2", "property": "Mössbauer parameters", "of": {"nucleus": "193Ir"}, "method": {"name": "r²SCAN", "program": "dft", "known_error": "These runs use the DFT code's usual PAW data, as the ground state did."}, "notes": ["The hyperfine field rests on the calculated magnetic order, leaves out its orbital and dipolar parts, which can be as large, and isn't given as a value. It has hardly been tested at this nucleus, and may be several times off.", "Spin–orbit coupling is left out, which can move the gradients at and beside Ir. In our tests it moved some heavy elements' by next to nothing, and Bi's in Bi₂Se₃ by over half.", "The gradients are those of the magnetic state, whose order, uneven filling of the orbitals or slight distortion can give a site a gradient or an asymmetry that the structure's symmetry forbids.", "The remaining notes are on the crystal's structure and ground state.", "r²SCAN's large moments on V made several metals' volumes over 5% too large in our tests."], "caution": "The crystal's structure or ground state is in some doubt; see the notes after the results.", "values": {"sites": {"Ir": {"isomer_shift_mm_per_s": 0.16, "quadrupole_splitting_mm_per_s": 1.4, "Vzz_1e21_V_per_m2": 9.09, "asymmetry": 0, "Vzz_axis": "along c", "contact_hyperfine_field_T": null}}}, "structure": {"cell": {"a": 4.22, "c": 2.806}, "sites": [["V", "1a", 0, 0, 0], ["Ir", "1d", "1/3", "2/3", 0.5], ["Ge", "1f", "2/3", "1/3", 0.5]], "relaxed_in": "r²SCAN", "starting_structure": "a calculated one from the Alexandria database"}, "ground_state": {"method": "r²SCAN", "program": "dft", "energy_above_hull_meV_per_atom": 119, "magnetic_order": "antiferromagnetic"}, "notes_on_the_results": {"notes": ["The parameters are for atoms at rest. Velocities are for the γ ray of 73 keV. The splitting has the sign of eQVzz, for the ground level's tabulated quadrupole moment Q of +751 mb (Stone, IAEA, INDC(NDS)-0833, 2021).", "At Ir the calculation gives a contact hyperfine field of zero.", "By Löwdin's projections in the DFT code, Ir's d orbitals hold 8.07 electrons, and dxy + dx²−y² − (dxz + dyz)/2 − dz² is +0.02, with z along the axis of Vzz. These counts move charge from anions to cations, so they compare only between sites with like neighbours, and to about 0.03 electron. A positive imbalance makes Vzz more positive, but uneven p orbitals, which aren't counted, often outweigh it.", "The isomer shift is against Ir metal, from the density at the nucleus by a straight line that is fitted to the measured shifts of 7 sites. So few sites make the known error itself unsure, and five of them are complex ions, which we calculated in salts of our own choice.", "The remaining notes are on the crystal's structure and ground state.", "The crystal lies 119 meV per atom above another structure of this formula, one from Alexandria in space group F-43m.", "Only some starts reach its moments, and DFT often gives such a metal moments that the real one lacks, so this one's may not be real."]}, "run_times": {"this_property": ["r²SCAN single point with electric field gradients (6 atoms, 5,415 k-points, spin-polarised): 2.8 min on 4 vCPUs (Intel Xeon).", "r²SCAN single point with electric field gradients on a coarser k-mesh as a check, 3 runs (6 atoms, 2,700 k-points, spin-polarised): 2.2 to 2.5 min each on 4 vCPUs (Intel Xeon), summing to 7.2 min.", "r²SCAN search for the lowest filling of the orbitals with electric field gradients on a coarser k-mesh as a check (6 atoms, 2,700 k-points, spin-polarised): 3.6 min on 4 vCPUs (Intel Xeon).", "r²SCAN single point (6 atoms, 1,296 k-points, spin-polarised): 96 s on 4 vCPUs (Intel Xeon).", "Together these used 61 vCPU-minutes."]}}